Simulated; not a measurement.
{"material": "LiAg2Ge", "structure_type": "space group Fm-3m", "space_group": "Fm-3m (225)", "method": "Plane-wave PAW DFT, on a perfect, fully ordered crystal. r²SCAN, PBEsol and RPBE each relaxed it at 0 K within its space group, and searched its primitive cell for a lower electronic or magnetic state. Each keeps its own lattice. The main method is r²SCAN, whose lattice and moments any further method takes, with no such search. Spin–orbit coupling is left out unless it's named. The linearised Boltzmann equation was solved with harmonic phonons and their couplings from density-functional perturbation theory. It leaves out thermal expansion, anharmonicity, defects, and scattering by other electrons or by spins. A mean resistivity is that of the mean conductivity. A mean free path is the Fermi surface's ρλ over the resistivity, unless it's weighted by the current.", "lab_check": "This method missed its lab check. At room temperature the main method differed from the measured phonon-limited resistivities of 10 compounds by a factor of 1.6 on average (7 too low). Studies of one compound can differ by 70%. It differed from 16 less certain values, most of which include defects' resistance, by a factor of 1.9 on average (15 too low).", "conventional_cell_by_method": {"r²SCAN": {"a_A": 6.363}, "PBEsol": {"a_A": 6.3017}, "RPBE": {"a_A": 6.5238}}, "primitive_cell_in_r²SCAN": {"vectors_A": [[0.0, 3.1815, 3.1815], [3.1815, 0.0, 3.1815], [3.1815, 3.1815, 0.0]], "fractional_sites": [["Li", 0.0, 0.0, 0.0], ["Ag", 0.25, 0.25, 0.25], ["Ag", 0.75, 0.75, 0.75], ["Ge", 0.5, 0.5, 0.5]]}, "doubts": ["Some of these results are doubtful; see the notes after them."], "by_method": {"r²SCAN": {"resistivity_uohm_cm": {"295 K": 13.3, "373 K": 17.0, "673 K": 30.9}, "at_295_K": {"mean_free_path_nm": 8.87, "current_weighted_mean_free_path_nm": 9.29}, "on_the_0_K_Fermi_surface": {"electron_phonon_coupling": 0.533, "transport_coupling": 0.531, "log_mean_phonon_meV": 7.71, "squared_plasma_energy_eV2": 45.3}}, "PBEsol": {"resistivity_uohm_cm": {"295 K": 11.4, "373 K": 14.5, "673 K": 26.5}, "at_295_K": {"mean_free_path_nm": 10.3, "current_weighted_mean_free_path_nm": 10.6}, "on_the_0_K_Fermi_surface": {"electron_phonon_coupling": 0.44, "transport_coupling": 0.439, "log_mean_phonon_meV": 9.1, "squared_plasma_energy_eV2": 44.0}}, "RPBE": {"resistivity_uohm_cm": {"295 K": 15.5, "373 K": 19.8, "673 K": 36.0}, "at_295_K": {"mean_free_path_nm": 8.44, "current_weighted_mean_free_path_nm": 8.68}, "on_the_0_K_Fermi_surface": {"electron_phonon_coupling": 0.5, "transport_coupling": 0.485, "log_mean_phonon_meV": 8.42, "squared_plasma_energy_eV2": 36.1}}, "r²SCAN with spin–orbit coupling": {"resistivity_uohm_cm": {"295 K": 13.6, "373 K": 17.4, "673 K": 31.7}, "at_295_K": {"mean_free_path_nm": 8.66, "current_weighted_mean_free_path_nm": 9.09}, "on_the_0_K_Fermi_surface": {"electron_phonon_coupling": 0.546, "transport_coupling": 0.544, "log_mean_phonon_meV": 7.5, "squared_plasma_energy_eV2": 45.2}}}, "mean_resistivity_at_295_K": {"range_across_methods_as_percent_of_their_mean": 31.0, "over_copper's_in_the_same_functional": {"r²SCAN": 8.03, "PBEsol": 7.02, "RPBE": 8.31, "r²SCAN with spin–orbit coupling": 8.23}}, "convergence_in_r²SCAN_at_295_K": {"meshes": {"electrons": [16, 16, 16], "phonons": [4, 4, 4], "scattering": [16, 16, 16]}, "compared_with": "only a scattering mesh of half the divisions", "largest_change_of_the_resistivity_along_an_axis_percent": -0.1}, "notes_on_the_results": {"doubts": ["In r²SCAN and r²SCAN with spin–orbit coupling the program warned that its phonons hadn't converged with their meshes."]}, "run_times": ["r²SCAN relaxation of the crystal, with a search for lower electronic states, in the DFT code (4 atoms): 26 s on 32 vCPUs (Intel Xeon).", "PBEsol relaxation of the crystal, with a search for lower electronic states, in the DFT code (4 atoms): 18 s on 32 vCPUs (Intel Xeon).", "RPBE relaxation of the crystal, with a search for lower electronic states, in the DFT code (4 atoms): 21 s on 32 vCPUs (Intel Xeon).", "r²SCAN phonons and phonon-limited resistivity, in the DFT code, 2 runs (4 atoms): 35 to 48 s each on one H100.", "PBEsol phonons and phonon-limited resistivity, in the DFT code, 2 runs (4 atoms): 39 to 40 s each on one H100.", "RPBE phonons and phonon-limited resistivity, in the DFT code (4 atoms): 239 s on 32 vCPUs (Intel Xeon).", "r²SCAN with spin–orbit coupling phonons and phonon-limited resistivity, in the DFT code (4 atoms): 68 s on one H100.", "RPBE phonons and phonon-limited resistivity, in the DFT code (4 atoms): 41 s on one H100.", "r²SCAN with spin–orbit coupling phonons and phonon-limited resistivity, in the DFT code (4 atoms): 2,014 s on 32 vCPUs (Intel Xeon)."]}